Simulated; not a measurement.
{"formula": "SrNi2B2", "space_group": "Cmcm", "property": "relaxed structure and formation energy", "method": {"name": "r²SCAN", "program": "dft", "known_error": "On alloys and other crystals with few anions or none in our tests, it missed measured formation enthalpies by 0.05 eV per atom and volumes by 1.5% on average."}, "notes": ["A learned potential took the relaxation's first steps, and DFT finished it. No distortion of lower symmetry was looked for, except any that an order of spins or orbitals brings, so the crystal may be unstable against one.", "The hull is built from a list of measured and predicted phases of these elements, in the same method. Most of those were relaxed by a learned potential and then loosely by DFT, which in a few left the potential's cell as it was.", "In our tests the cohesive energies of 22 transition metals missed by 0.4 eV per atom on average, and a compound carries its elements' errors in proportion.", "The states at the Fermi level are averaged over about 0.1 eV."], "values": {"formation_energy_eV_per_atom": -0.393, "energy_above_hull_meV_per_atom": 0, "cohesive_energy_eV_per_atom": 5.09, "band_gap_eV": 0.0, "states_at_fermi_level_per_eV_per_atom": 0.34, "unenhanced_sommerfeld_coefficient_mJ_per_K2_per_mol_of_atoms": 0.79, "density_g_per_cm3": 5.02, "volume_Å3_per_atom": 15.0, "magnetic_order": "none", "dimensions_of_bonding": 3, "is_polar": false, "nearest_neighbours_Å": {"B–B": 1.73, "Ni–B": 2.0, "Sr–B": 2.87}, "neighbours": {"Sr": "6 B (2 at 2.87, 2 at 3.22 and 2 at 3.44 Å) and 8 Ni (4 at 3.03 and 4 at 3.44 Å) [4 more B at 3.86 Å]", "Ni": "4 B (2 at 2.00 and 2 at 2.01 Å), 3 Ni (2 at 2.44 and 1 at 2.50 Å) and 4 Sr (2 at 3.03 and 2 at 3.44 Å)", "B": "1 B at 1.73 Å, 4 Ni (2 at 2.00 and 2 at 2.01 Å) and 3 Sr (1 at 2.87, 1 at 3.22 and 1 at 3.44 Å)"}, "shortest_distances_of_other_pairs_Å": {"Sr–Sr": 3.88}, "lowest_mixture_of_other_formulas": [{"formula": "SrNi12B6", "space_group": "R-3m", "share_of_atoms": 0.633, "formation_energy_eV_per_atom": -0.351, "structure_is_from": "the Materials Project"}, {"formula": "SrB6", "space_group": "Pm-3m", "share_of_atoms": 0.233, "formation_energy_eV_per_atom": -0.527, "structure_is_from": "the Materials Project"}, {"formula": "Sr", "share_of_atoms": 0.133}], "energy_above_that_mixture_meV_per_atom": -48}, "structure": {"cell": {"a": 6.135, "b": 4.742, "c": 10.313}, "sites": [["Sr", "4c", 0, 0.2082, 0.25], ["Ni", "8e", 0.204, 0, 0], ["B", "8f", 0, 0.3243, 0.5234]], "relaxed_in": "r²SCAN", "before_relaxation": {"source": "a guess, made by putting other elements into another crystal's structure, and relaxing or resizing it with learned potentials", "space_group": "Cmcm", "cell": {"a": 6.126, "b": 4.761, "c": 10.346}, "sites": [["Sr", "4c", 0, 0.2235, 0.25], ["Ni", "8e", 0.2017, 0, 0], ["B", "8f", 0, 0.3252, 0.5212]]}}, "notes_on_the_results": {"notes": ["The formation energy is relative to fcc Sr (ferromagnetic in r²SCAN, unlike the real metal; the moments lower it by about 8 meV per atom), ferromagnetic fcc Ni and α-rhombohedral B.", "Another structure of this formula, one from the Materials Project in space group Pnnm, lies 415 meV per atom above the crystal.", "The relaxed crystal is itself among the listed phases, one built by analogy with a form of BaNi₂Si₂.", "No lower state came from starting with parallel spins."]}, "run_times": {"relaxation_and_ground_state": ["The learned potential PET-OMat, first guess at the structure, which DFT may not use (10 atoms): 11 s on 4 vCPUs (AMD EPYC).", "r²SCAN single point, 5 runs (10 atoms): from 13 s (252 k-points, light settings) to 1.9 min (252 k-points, spin-polarised, light settings) on 4 vCPUs (AMD EPYC), summing to 4.5 min.", "r²SCAN relaxation (10 atoms, 256 k-points, 6 steps): 37 s on 16 vCPUs (AMD EPYC).", "r²SCAN single point with band energies (10 atoms, 300 k-points, bands at 289 k-points): 13 s on 16 vCPUs (AMD EPYC).", "Together these used 32 vCPU-minutes."]}}